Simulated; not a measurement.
{"formula": "Rb5Ce2Br12", "space_group": "C2/m", "property": "orbital make-up of the electronic states", "method": {"name": "r²SCAN+U (U = 1 eV on Ce), with Löwdin's projections of the states", "program": "dft", "known_error": "We haven't tested it with a U on an f shell, and without a U another choice of orbitals often changes a share by 10 to 60% of itself, and typically moves a centre by 0.1 eV, or by 0.3 for an early metal's d and 0.7 for a metal's p."}, "notes": ["The DFT code projects the states on free atoms' orbitals, made orthogonal by Löwdin's method, and our own script averages over energy, so counts and shares are approximate.", "A shell's centre is the mean energy of the middle 80% of its filled states, over all its element's atoms, and its marks are the means around their 10% and 90% points. Its count includes its share of the bonds, so a formally empty shell has one too.", "Energies are from the Fermi level, and states are counted down to −12 eV, or −17 for Rb 4p, Ce 5d and Br 4p. A shell may have gaps between its marks, so its centre is a mean and needn't be a level. Weight in a distant band can pull a mark far out, and the centre too.", "The U lowers the filled states of the shell that it acts on and raises the empty ones, so these figures depend on its size.", "Densities of states are of both spins, and are converged to about 5%, except beside narrow peaks and in dips. Those at the Fermi level are averaged over about 0.1 eV, so beside a steep edge they take in its tail.", "The empty d shell of Rb isn't projected on, though those of Ca, Sr and Ba are. So the other atoms' figures take in part of that weight, and can read up to about a fifth higher than they would beside one of those three.", "The rest of the states lies in shells that aren't named, such as most elements' outer s, or in no orbital, as between the atoms. Most metals' empty p shells aren't projected on, so their neighbours' counts and shares take in part of that weight.", "The d shell of Ce is wide enough to take in part of the neighbours' states, so its weight in the filled states and at the Fermi level can be too high.", "These states are calculated without spin–orbit coupling, which would split Br 4p, Ce 4f and Rb 4p.", "The remaining notes are on the crystal's structure and ground state.", "r²SCAN+U can choose the wrong magnetic order, or give one to a crystal that really has none."], "caution": "The crystal's structure or ground state is in some doubt; see the notes after the results.", "structure": {"cell": {"a": 16.633, "b": 10.667, "c": 8.509, "beta": 103.4}, "sites": [["Rb", "2a", 0, 0, 0], ["Rb", "4i", 0.2491, 0, 0.4913], ["Rb", "4i", 0.3631, 0, 0.9801], ["Ce", "4h", 0, 0.2499, 0.5], ["Br", "4i", 0.0808, 0, 0.6614], ["Br", "4i", 0.4633, 0, 0.6689], ["Br", "8j", 0.1039, 0.2003, 0.2736], ["Br", "8j", 0.1555, 0.3027, 0.7256]], "relaxed_in": "r²SCAN+U (U = 1 eV on Ce)", "starting_structure": "a calculated one from the Alexandria database"}, "values": {"filled_shells": {"Rb 4p": {"electrons_per_atom": 6.0, "centre_eV": -9.97, "lower_mark_eV": -10.4, "upper_mark_eV": -9.6}, "Ce 5d": {"electrons_per_atom": 1.8, "centre_eV": null, "lower_mark_eV": null, "upper_mark_eV": -1.2}, "Ce 4f": {"electrons_per_atom": 1.0, "centre_eV": -0.64, "lower_mark_eV": -1.7, "upper_mark_eV": 0.0}, "Br 4p": {"electrons_per_atom": 5.5, "centre_eV": -1.62, "lower_mark_eV": -2.8, "upper_mark_eV": -0.7}}, "states_at_the_fermi_level_per_eV_per_atom": 0.48, "mean_states_per_eV_per_atom_in_ranges_from_the_fermi_level": {"−1.5 to 0 eV": 1.21, "−0.3 to 0 eV": 0.18, "0 to 0.3 eV": 0.17, "0 to 1.5 eV": 0.24}, "shares_at_the_fermi_level_percent": {"Ce 4f": 79, "Br 4p": 20, "Ce 5d": 1, "the rest": 1}, "states_at_the_fermi_level_per_eV_per_atom_of_its_element": {"Ce 5d": 0.024, "Ce 4f": 3.59, "Br 4p": 0.15}}, "ground_state": {"method": "r²SCAN+U", "program": "dft", "energy_above_hull_meV_per_atom": 87, "magnetic_order": "ferromagnetic", "kind_of_order_is_decided_in_this_method": false}, "notes_on_the_results": {"notes": ["Part of Ce 5d lies far down, among the s bands, which pull its lower mark down to −13.3 eV, and can pull its centre too, which comes out at −3.34 eV, so neither is given as a value.", "Within 1.5 eV of the Fermi level the density of states, per eV and atom and averaged over about 0.1 eV, is highest (2.04) at −1.25 eV. It stays above half of that from −1.93 to −0.53 eV, which reaches beyond those 1.5 eV. Unaveraged, it is under 0.002, as in a gap or a very light band, from about +0.07 to +1.12 eV.", "The remaining notes are on the crystal's structure and ground state.", "The magnetic order is undecided, since the lowest states are too close to rank with confidence.", "The electrons with a U may settle in several states, and this is the lowest that a search found in this cell.", "The crystal comes out as a metal with its U, which suits insulators: a U favours moments, and an order of charges or orbitals that would open a gap can be missed."]}, "run_times": {"this_property": ["r²SCAN+U single point with density of states (19 atoms, 80 k-points, 8×8×8 k-mesh for the density of states, spin-polarised): 16 min on 16 vCPUs (Intel Xeon)."]}}